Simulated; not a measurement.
{"formula": "Cr3Mn", "space_group": "Immm", "property": "orbital make-up of the electronic states", "method": {"name": "r²SCAN, with Löwdin's projections of the states", "program": "our DFT code", "known_error": "In our tests on 61 crystals, our DFT code and VASP agreed within 0.05 eV on a centre and 1 point on a share nine times in ten, but another choice of orbitals often changes a share by 10 to 60% of itself, and typically moves a centre by 0.1 eV, or by 0.3 for an early metal's d and 0.7 for a metal's p."}, "notes": ["Our DFT code projects the states on free atoms' orbitals, made orthogonal by Löwdin's method, and our own script averages over energy, so counts and shares are approximate.", "A shell's centre is the mean energy of the middle 80% of its filled states, over all its element's atoms, and its marks are the means around their 10% and 90% points. Its count includes its share of the bonds, so a formally empty shell has one too.", "Energies are from the Fermi level, and states are counted down to −12 eV, or −17 for Cr 3d. A shell may have gaps between its marks, so its centre is a mean and needn't be a level. Weight in a distant band can pull a mark far out, and the centre too.", "Densities of states are of both spins, and are converged to about 5%, except beside narrow peaks and in dips. Those at the Fermi level are averaged over about 0.1 eV, so beside a steep edge they take in its tail.", "The rest of the states lies in shells that aren't named, such as most elements' outer s, or in no orbital, as between the atoms. Most metals' empty p shells aren't projected on, so their neighbours' counts and shares take in part of that weight.", "The remaining notes are on the crystal's structure and ground state.", "r²SCAN puts the magnetic metals Cr, Fe and Co too low in energy beside many of their compounds, so one that has been made can seem unstable, most of all where that element is among its competing phases.", "r²SCAN can give a metal moments that are too large, or that the real one lacks, and can choose the wrong order.", "r²SCAN's large moments on Cr made several metals' volumes over 5% too large in our tests."], "caution": "The crystal's structure or ground state is in some doubt; see the notes after the results.", "structure": {"cell": {"a": 2.982, "b": 4.275, "c": 8.549}, "sites": [["Cr", "2a", 0, 0, 0], ["Cr", "4j", 0.5, 0, 0.2493], ["Mn", "2c", 0.5, 0.5, 0]], "relaxed_in": "r²SCAN", "starting_structure": "a calculated one from the Alexandria database"}, "values": {"filled_shells": {"Cr 3d": {"electrons_per_atom": 5.0, "centre_eV": -2.66, "lower_mark_eV": -4.2, "upper_mark_eV": -1.4}, "Mn 3d": {"electrons_per_atom": 5.6, "centre_eV": -3.51, "lower_mark_eV": -4.6, "upper_mark_eV": -1.8}}, "states_at_the_fermi_level_per_eV_per_atom": 0.62, "mean_states_per_eV_per_atom_in_ranges_from_the_fermi_level": {"−1.5 to 0 eV": 0.38, "−0.3 to 0 eV": 0.57, "0 to 0.3 eV": 0.63, "0 to 1.5 eV": 1.42}, "shares_at_the_fermi_level_percent": {"Cr 3d": 56, "Mn 3d": 19, "the rest": 24}, "states_at_the_fermi_level_per_eV_per_atom_of_its_element": {"Cr 3d": 0.47, "Mn 3d": 0.48}}, "ground_state": {"method": "r²SCAN", "program": "our DFT code", "energy_above_hull_meV_per_atom": 41, "magnetic_order": "antiferromagnetic"}, "notes_on_the_results": {"notes": ["Within 1.5 eV of the Fermi level the density of states, per eV and atom and averaged over about 0.1 eV, is highest (2.33) at +1.45 eV. Within 1.5 eV of the Fermi level it is lowest (0.15) at −0.65 eV.", "The remaining notes are on the crystal's structure and ground state.", "Another structure of this formula, one built by analogy in space group Fm-3m, lies 9 meV per atom below the crystal."]}, "run_times": {"this_property": ["Our DFT code, r²SCAN single point with density of states (8 atoms, 384 k-points, 2,640-point k-mesh for the density of states, spin-polarised): 28 s on 16 vCPUs (Intel Xeon)."]}}